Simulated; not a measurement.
{"formula": "Y3Bi2P", "space_group": "P-3m1", "property": "band gap", "method": {"name": "HSE06, without phonons or spin–orbit coupling, but for the values that name the coupling", "program": "dft", "known_error": "In our tests HSE06 closed several narrow gaps, of up to 0.3 eV, and an optical one of 0.75 eV. A zero can also be false where the real crystal has a lower symmetry."}, "values": {"band_gap_eV": 0.0, "band_gap_with_spin_orbit_eV": 0.0}, "structure": {"cell": {"a": 4.259, "c": 10.698}, "sites": [["Y", "1a", 0, 0, 0], ["Y", "2d", "1/3", "2/3", 0.3573], ["Bi", "2d", "1/3", "2/3", 0.8233], ["P", "1b", 0, 0, 0.5]], "relaxed_in": "r²SCAN+rVV10", "starting_structure": "a calculated one from the Open Quantum Materials Database"}, "ground_state": {"method": "r²SCAN+rVV10", "program": "dft", "energy_above_hull_meV_per_atom": 47, "band_gap_eV": 0.0, "band_gap_with_spin_orbit_eV": 0.0, "magnetic_order": "none"}, "notes_on_the_results": {"notes": ["When HSE06 is made self-consistent with spin–orbit coupling, there is still no gap."]}, "run_times": {"this_property": ["HSE06 single point with band energies (6 atoms, 144 k-points, bands at 2 k-points): 21 s on 16 vCPUs (AMD EPYC).", "r²SCAN+SOC single point with band energies (6 atoms, 192 k-points, with a search for the band edges over many further k-points): 6 s on 16 vCPUs (AMD EPYC).", "HSE06+SOC single point with band energies (6 atoms, 144 k-points, bands at 1 k-point): 2.1 min on 16 vCPUs (AMD EPYC).", "r²SCAN single point, 2 runs (6 atoms): 6 s (81 k-points) and 11 s (576 k-points) on 4 vCPUs (AMD EPYC).", "r²SCAN single point with band energies (6 atoms, 243 k-points, bands at 166 k-points): 13 s on 4 vCPUs (AMD EPYC).", "Together these used 43 vCPU-minutes."]}}